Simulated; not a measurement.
{"formula": "ZrNi3", "space_group": "P6_3/mmc", "property": "Bader charges", "method": {"name": "r²SCAN, with Bader's analysis of the density", "program": "our DFT code", "known_error": "In our tests on over 100 crystals, our DFT code's and VASP's mean charges of an element differed by 0.01 e in the median, and by about 0.3 e at most, in perchlorates, where our DFT code's match a calculation with all the electrons."}, "notes": ["A Bader charge is not an oxidation state: in a salt it's usually smaller, and in an alloy it also counts how the atoms share the space.", "Our own script averages the atoms' charges, and gives any maximum of the density on a bond between two like atoms of a non-metal or metalloid to those atoms.", "Electrons between the atoms, as in an electride, count as an atom's unless the density has a maximum there."], "values": {"mean_charges_e": {"Zr": 1.61, "Ni": -0.54}, "mean_basin_volumes_Å3": {"Zr": 12.3, "Ni": 13.0}}, "structure": {"cell": {"a": 5.269, "c": 4.267}, "sites": [["Zr", "2c", "1/3", "2/3", 0.25], ["Ni", "6h", 0.8448, 0.6896, 0.25]], "relaxed_in": "r²SCAN", "starting_structure": "a measured one from the Crystallography Open Database"}, "ground_state": {"method": "r²SCAN", "program": "our DFT code", "energy_above_hull_meV_per_atom": 0, "magnetic_order": "none"}, "run_times": {"this_property": ["Our DFT code, r²SCAN single point with Bader charges (8 atoms, 1,200 k-points): 16 s on 4 vCPUs (AMD EPYC)."]}}